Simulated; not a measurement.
{"formula": "MnPd3Au2", "space_group": "Cmmm", "property": "magnetic moments under pressure", "method": {"name": "r²SCAN, from cells of slightly less and more volume with the shape and atoms relaxed, at 0 K", "program": "dft", "known_error": "In our tests of r²SCAN on three strongly magnetic metals, the net moment's fall with pressure was within 12% of the measured one in two of them, but three times too small in YFe₂, and in 29 crystals whose d ln m/d ln V was 1 or more, another meta-GGA found no magnetic order in half, and typically differed by a factor of two in the rest."}, "notes": ["The values leave out spin–orbit coupling.", "The remaining notes are on the crystal's structure and ground state.", "r²SCAN can give a metal moments that are too large, or that the real one lacks, and can choose the wrong order."], "caution": "The crystal's structure or ground state is in some doubt; see the notes after the results.", "values": {"log_moment_slope_with_log_volume": 0.08, "hydrostatic_bulk_modulus_GPa": 158}, "structure": {"cell": {"a": 4.048, "b": 12.131, "c": 3.848}, "sites": [["Mn", "2a", 0, 0, 0], ["Pd", "2c", 0.5, 0, 0.5], ["Pd", "4j", 0, 0.164, 0.5], ["Au", "4i", 0, 0.3365, 0]], "relaxed_in": "r²SCAN", "starting_structure": "a guess, made by putting other elements into another crystal's structure, and relaxing or resizing it with learned potentials"}, "ground_state": {"method": "r²SCAN", "program": "dft", "energy_above_hull_meV_per_atom": 0, "magnetic_order": "ferromagnetic", "kind_of_order_is_decided_in_this_method": false}, "notes_on_the_results": {"notes": ["With 2% less and more volume (steps of 0.02 in ln V), and the shape and atoms relaxed, in the same magnetic order, the pressure changes by +3.34 and −3.00 GPa, which is a bulk modulus of 158 GPa. Each 1% of volume changes a by 0.40%, b by 0.41% and c by 0.19%.", "The integral of the spin density's size, which is 0.86 μB per atom, changes by −0.18% when squeezed and by +0.14% when stretched, so d ln m/d ln V is 0.08. The net moment changes by −0.015 and +0.013 μB per formula unit.", "The remaining notes are on the crystal's structure and ground state.", "The magnetic order is undecided, since the lowest states are too close to rank with confidence."]}, "run_times": {"this_property": ["r²SCAN relaxation in a fixed cell, 8 runs (6 atoms, 864 k-points, spin-polarised): from 8 s (1 step) to 24 s (2 steps) on 16 vCPUs, summing to 2.0 min."]}}